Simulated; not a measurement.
{"formula": "YMg2Ga", "space_group": "P4/mmm", "property": "relaxed structure and formation energy", "method": {"name": "r²SCAN", "program": "dft", "known_error": "On alloys and other crystals with few anions or none in our tests, it missed measured formation enthalpies by 0.05 eV per atom and volumes by 1.5% on average. Its competing phases and elements may have used any of our builds. Put on one zero, their energies agreed within 0.13 meV per atom in nine of ten, but about one magnetic run in fifty ended in another state."}, "notes": ["A learned potential took the relaxation's first steps, and DFT finished it. No distortion of lower symmetry was looked for, except any that an order of spins or orbitals brings, so the crystal may be unstable against one.", "The hull is built from a list of measured and predicted phases of these elements, in the same method. Most of those were relaxed by a learned potential and then loosely by DFT, which in a few left the potential's cell as it was.", "In our tests the cohesive energies of 22 transition metals missed by 0.4 eV per atom on average, and a compound carries its elements' errors in proportion.", "The states at the Fermi level are averaged over about 0.1 eV.", "The formation energy is relative to hcp Y (ferromagnetic in r²SCAN, unlike the real metal; the moments lower that metal by about 40 meV per Y atom), hcp Mg and α-Ga.", "Our list of phases has no other structure of this formula, so none was compared."], "structure": {"cell": {"a": 4.342, "c": 4.737}, "sites": [["Y", "1a", 0, 0, 0], ["Mg", "2e", 0, 0.5, 0.5], ["Ga", "1c", 0.5, 0.5, 0]], "relaxed_in": "r²SCAN", "before_relaxation": {"source": "a calculated one from the Alexandria database", "space_group": "P4/mmm", "cell": {"a": 4.352, "c": 4.759}, "sites": [["Y", "1a", 0, 0, 0], ["Mg", "2e", 0, 0.5, 0.5], ["Ga", "1c", 0.5, 0.5, 0]]}}, "values": {"formation_energy_eV_per_atom": -0.321, "energy_above_hull_meV_per_atom": 114, "cohesive_energy_eV_per_atom": 2.92, "band_gap_eV": 0.0, "states_at_fermi_level_per_eV_per_atom": 0.44, "unenhanced_sommerfeld_coefficient_mJ_per_K2_per_mol_of_atoms": 1.03, "density_g_per_cm3": 3.85, "volume_Å3_per_atom": 22.32, "magnetic_order": "none", "dimensions_of_bonding": 3, "is_polar": false, "nearest_neighbours_Å": {"Mg–Mg": 3.07, "Y–Ga": 3.07}, "neighbours": {"Y": "4 Ga at 3.07 Å and 8 Mg at 3.21 Å [cuboctahedron]", "Mg": "4 Mg at 3.07 Å, 4 Y at 3.21 Å and 4 Ga at 3.21 Å [cuboctahedron]", "Ga": "4 Y at 3.07 Å and 8 Mg at 3.21 Å [cuboctahedron]"}, "lowest_mixture_of_other_formulas": [{"formula": "YMgGa", "space_group": "P-62m", "share_of_atoms": 0.75, "formation_energy_eV_per_atom": -0.58, "structure_is_from": "the Materials Project"}, {"formula": "Mg", "share_of_atoms": 0.25}], "energy_above_that_mixture_meV_per_atom": 114}, "notes_on_the_results": {"notes": ["No lower state came from starting with parallel or opposed spins."]}, "run_times": {"relaxation_and_ground_state": ["The learned potential PET-MAD, first guess at the structure, which DFT may not use (4 atoms): 12 s on 4 vCPUs (AMD EPYC).", "r²SCAN single point, 12 runs: from 6 s (4 atoms, 320 k-points, light settings) to 15 s (8 atoms, 192 k-points, spin-polarised, light settings) on 4 vCPUs (Intel Xeon), summing to 1.9 min.", "r²SCAN relaxation (4 atoms, 400 k-points, 4 steps): 11 s on 4 vCPUs (Intel Xeon).", "r²SCAN relaxation (4 atoms, 2,366 k-points, 4 steps): 12 s on 16 vCPUs (Intel Xeon).", "r²SCAN single point with band energies (4 atoms, 490 k-points, bands at 228 k-points): 12 s on 4 vCPUs (Intel Xeon).", "Together these used 13 vCPU-minutes."]}}